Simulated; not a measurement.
{"formula": "La5CoPb3", "space_group": "P6_3/mcm", "property": "magnetic ground state among collinear orders", "method": {"name": "r²SCAN", "program": "dft", "known_error": "On metals of V to Ni other than oxides and halides in our tests, it told rightly whether a magnet has a net moment or is an antiferromagnet in 82 of 96, made strong magnets' net moments 14% too large on average, and gave moments to 13 of 22 that have no magnetic order. Its competing phases and elements may have used any of our builds. Put on one zero, their energies agreed within 0.13 meV per atom in nine of ten, but about one magnetic run in fifty ended in another state."}, "notes": ["The moments are spins alone, and a site's is that within a sphere whose radius is about 0.4 of its atom's shortest bond.", "A label such as La1 counts that element's sites, in the structure's order.", "The values with spin–orbit coupling rest on a further run, with no atom moved and the spins started along c. All the others leave it out.", "Moments that are too large can reverse the polarisation's sign, as they do in iron.", "r²SCAN puts the magnetic metals Cr, Fe and Co too low in energy beside many of their compounds, so one that has been made can seem unstable, most of all where that element is among its competing phases.", "In our tests r²SCAN made most magnetic metals' net moments too large, a few by over half. A weak moment can be several times too large, and even a large one may not be real."], "caution": "Some of these results are doubtful; see the notes after them.", "values": {"magnetic_order": "ferrimagnetic", "kind_of_order_is_decided_in_this_method": true, "net_moment_μB_per_formula_unit": 0.03, "magnetisation_T": 0.001, "site_moments_μB": {"La1": -0.04, "La2": -0.12, "Co": 1.12, "Pb": 0.05}, "spin_polarisation_at_fermi_level_percent": -73, "with_spin_orbit": {"sizes_of_spin_moments_μB": {"Co": 1.11}}, "without_it_on_the_same_k_points": {"sizes_of_spin_moments_μB": {"Co": 1.12}}, "list_of_orders": [{"order": "parallel spins on Co", "energy_meV_per_magnetic_atom": 0}, {"order": "spins opposed in none of the Co–Co pairs at 3.59 Å and 1/3 at 9.65 Å", "energy_meV_per_magnetic_atom": 10.0}, {"order": "spins opposed in none of the Co–Co pairs at 3.59 Å and 2/3 at 9.65 Å", "energy_meV_per_magnetic_atom": 15.3}, {"order": "no moments", "energy_meV_per_magnetic_atom": 77}]}, "structure": {"cell": {"a": 9.647, "c": 7.188}, "sites": [["La", "4d", "1/3", "2/3", 0], ["La", "6g", 0.2336, 0, 0.25], ["Co", "2b", 0, 0, 0], ["Pb", "6g", 0.5955, 0, 0.25]], "relaxed_in": "r²SCAN", "starting_structure": "a calculated one from the Materials Project"}, "ground_state": {"method": "r²SCAN", "program": "dft", "energy_above_hull_meV_per_atom": 81}, "notes_on_the_results": {"notes": ["By their coarse meshes of k-points, the list's energies can be several meV off.", "The polarisation is averaged over about 0.1 eV, and is negative since it favours the minority spin.", "The sites' moments are largely cancelled by an opposed spin that is spread over the other atoms and between them.", "This is the lowest state found from eight collinear starts. The list's distances and energies, per Co, are from rougher runs with fewer k-points, on the structure relaxed from parallel spins. With the two compared states relaxed and with the full k-points, the best other state of short period whose large spins aren't parallel (spins opposed in none of the pairs at 3.59 Å and 2/3 at 9.65 Å) lies 15.3 meV per Co higher. An order that turns over less often, as with two layers up and two down, or unevenly, as with one spin in four, lies closer to parallel spins, at +10.7 meV per Co with the full k-points, but isn't counted as the best other state. The list leaves out further states, from +82 up."]}}